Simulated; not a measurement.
{"formula": "NaIn3F6", "space_group": "Fm-3m", "property": "refractive index and optical absorption", "method": {"name": "r²SCAN by independent particles, moved to HSE06's gap, without excitons, local fields, phonons or spin–orbit coupling", "program": "dft", "known_error": "In our tests on 54 crystals with direct gaps over 1.2 eV, it missed the refractive index measured below the gap by 3% on average, while Abbe numbers were about a quarter too high, and absorption near the edge was often only half the measured."}, "notes": ["The onsets rest on HSE06's gap, which is too narrow in such halides, and leave out excitons, which lower a real edge and so take back part of that error. In our tests on five, that gap lay from 1.5 eV under the measured edge of absorption to 0.3 above it.", "The remaining notes are on the crystal's structure and ground state.", "The gap of a halide in r²SCAN is typically 25 to 35% too narrow, by our tests."], "structure": {"cell": {"a": 8.644}, "sites": [["Na", "4a", 0, 0, 0], ["In", "4b", 0.5, 0.5, 0.5], ["In", "8c", 0.25, 0.25, 0.25], ["F", "24e", 0.2596, 0, 0]], "relaxed_in": "r²SCAN", "starting_structure": "a calculated one from the Alexandria database"}, "values": {"refractive_index_at_long_wavelengths": 1.8, "electronic_permittivity": 3.26, "refractive_index_at_589_nm": 1.87, "abbe_number": 18, "onset_of_direct_absorption_at_1_per_μm_eV": 4.24, "onset_above_band_gap_eV": 0.18, "onset_of_direct_absorption_at_10_per_μm_eV": 4.31, "direct_absorption_at_589_nm_per_μm": 0, "efficiency_of_an_ideal_solar_cell_0.5_μm_thick_by_direct_absorption_percent": 0.0}, "ground_state": {"method": "r²SCAN", "program": "dft", "energy_above_hull_meV_per_atom": 56, "magnetic_order": "none"}, "notes_on_the_results": {"notes": ["Every transition is moved up by 0.64 eV, which makes the least direct gap 4.06 eV, as in HSE06. That is also its band gap.", "The transition across r²SCAN's least direct gap, at X, is forbidden or nearly so: its Kane energy 2|p|²/m is under 0.01 eV. The first transition at that point whose mean Kane energy is 1 eV or more lies 0.20 eV higher.", "Up to 11 eV, the mean ε₂, smoothed by 0.1 eV, has peaks of 2.9 at 4.6 eV, 4.8 at 5.4 eV, 5.6 at 7.3 eV and 1.4 at 10.7 eV."]}, "run_times": {"this_property": ["HSE06 single point with band energies (10 atoms, 3×3×3 k-mesh, bands at 3 k-points): 12 s on 16 vCPUs (Intel Xeon).", "r²SCAN single point with independent-particle optics (10 atoms, 5×5×5 k-mesh, 79 bands, k·p interpolation between the k-points): 14 s on 4 vCPUs (AMD EPYC).", "r²SCAN single point with independent-particle optics (10 atoms, 5×5×5 k-mesh, 1 k-point for the optics, 18 empty bands): 8 s on 4 vCPUs (Intel Xeon).", "Together these used 4.7 vCPU-minutes."]}}